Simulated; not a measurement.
{"subject": "Diffusion of Na along the coincidence interface of Ir(111) with O-terminated α-quartz SiO2(0001)", "series": ["Solutes and the host's own atoms diffusing along the coincidence interface of Ir(111) with O-terminated α-quartz SiO2(0001), in which the moving element changes", "Diffusion of Na along interfaces of Ir (fcc), in which the liner or cap changes"], "method": "Plane-wave PAW r²SCAN, at a cutoff of 570 eV, with no spin–orbit coupling, zero-point energy, tunnelling or entropy. The periodic cell has 146 sites and one defect, 9.8 Å from its images. Its size is fixed, as are the atoms at its second interface, 12.7 Å away through the Ir and 11.2 Å on the other side. The perfect crystal's cell has 108 sites, and meshes that are about as dense. A learned potential proposed the defect's forms and the hops between them, some of several atoms at once, from 4.5 Å into the Ir, where heights are negative, to 1.0 Å beyond the interface. The guest wasn't tried on the sites of the SiO2 or inside that, where it may lie lower. An optimiser of ours then relaxed on r²SCAN's forces the forms that might be lowest, and the forms and saddles of the lowest routes, aiming at 0.03 eV/Å, on 6 k-points and with a Gaussian smearing of 0.25 eV. Those runs had no spin. It passed by those of the host's hops that the potential, corrected by the case's DFT results, put about 0.3 eV or more under their route's top. For some lesser hop it found only a path that stays under the route's top, and no saddle. Hops in which atoms pass from site to site in a ring round the cell were left out. Each relaxed hop was traced from end to end, in steps that move no atom by more than about 1 Å, so a short one may have no points but its ends and its top. No frequencies were calculated. Each energy is a single point on 31 k-points, with a search for lower electronic states, extrapolated from a smearing of 0.15 eV. There the program solves a few k-points and interpolates to the rest, and the search's trials take a coarser mesh. The other methods are such single points on r²SCAN's deciding structures, on 31 k-points, scaled to their own volume of Ir: PBEsol (510 eV, lengths × 0.9959) and RPBE (510 eV, lengths × 1.011). Lengths, charges and moments are r²SCAN's. A route is a chain of hops that carries Na on without end, at least partly along the named direction, and its migration barrier is its highest point over that defect's lowest form. A guest and its vacancy or extra atom travel together, within about half the cell's width, so routes on which they part are left out. Each activation energy counts from the lowest state in its own cell, so where the interface binds the mover it can have a higher one than the crystal and still carry more. An activation energy adds the cost of forming that defect from the lowest state of Na in the same cell, with the host's atoms taken from or given to the perfect crystal.", "known_errors": "In random cases without a gap, a second search, twice as hard and on another potential, changed the easiest direction's value by 0.03 eV on average (2% of the mean value), and by over 0.1 eV in 4 of 32, and the other direction's by 0.02 eV on average (1% of the mean value), and by over 0.1 eV in 3 of 32. In tests, mostly of metals' grain boundaries, a new search in a cell of about twice the area changed the easiest direction's value by 0.15 eV on average (8% of the mean value), and by over 0.1 eV in 7 of 12, and the other direction's by 0.13 eV on average (6% of the mean value), and by over 0.1 eV in 3 of 11. One ordered boundary or interface at 0 K isn't a real one, which is more disordered and has many routes.", "lab_check": "This sort missed its lab check, of activation energies along wires' interfaces. Differences between liners or caps were off by 0.39 eV, or 128% of their measured size. Real liners and caps are often amorphous, and ours are crystals.", "clean_interface": {"method": "r²SCAN", "surface_cells_of_wire_and_partner": [13, 4], "angle_between_their_shortest_lattice_vectors_deg": 13.9, "wire_strain_percent": 0, "partner_principal_strains_percent": [-0.4, -0.4], "wire_thickness_A": 12.7, "partner_thickness_A": 11.1, "wire_atoms_in_a_full_layer": 13, "wire_atoms_added_at_the_interface": 0, "wires_outer_layers": [{"atoms": 13, "spacing_from_the_partners_first_layer_A": 1.86}], "pairs_across_the_interface": {"Ir-O": {"shortest_A": 1.94, "within_2.48_A": {"pairs_per_nm2": 14.4, "mean_A": 2.1}}, "Ir-Si": {"shortest_A": 3.01, "within_3.02_A": {"pairs_per_nm2": 1.2, "mean_A": 3.01}}}, "work_of_parting_one_layer_within_the_wire_J_m2": 5.17, "partner": "Every layer of it has distorted, by 0.25 to 0.74 Å.", "found_by": "learned potentials' searches over translations and the number of the wire's atoms, with the lowest forms relaxed in r²SCAN. The orientation and termination were chosen, and the interface was kept sharp."}, "doubts": ["Some of these results are doubtful; see the notes after them."], "in_the_perfect_crystal": [{"defect": "Na on a site", "searched": {"PET-MAD": {"starts": 5, "forms": 1}, "r²SCAN": {"forms": 1}}, "forms": [{"form": "A", "Na": {"neighbours_A": {"Ir": [2.74, 2.74, 2.74, 2.74, 2.74, 2.74, 2.74, 2.74, 2.74, 2.74, 2.74, 2.74]}, "next_atom_beyond_those_A": 3.82, "Voronoi_volume_A3": 14.6, "from_the_nearest_Ir_site_A": 0.0, "Bader_charge_e": 0.76}, "over_the_lowest_form_eV": {"r²SCAN": 0.0}}], "lowest_form_over_the_lowest_state_of_Na_here_eV": {"r²SCAN": 0.0, "PBEsol": 0.0, "RPBE": 0.0}}, {"defect": "Na in place of Ir, with one Ir vacancy", "searched": {"PET-MAD": {"starts": 20, "forms": 4, "paths": 8}, "r²SCAN": {"forms": 3, "paths": 2}}, "forms": [{"form": "A", "Na": {"neighbours_A": {"Ir": [2.73, 2.73, 2.73, 2.73, 2.75, 2.75, 2.76, 2.76, 2.76, 2.76, 2.79, 2.8]}, "next_atom_beyond_those_A": 3.78, "Voronoi_volume_A3": 14.8, "from_the_nearest_Ir_site_A": 0.04, "Bader_charge_e": 0.76}, "emptiest_Ir_site_before_it_was_emptied": {"neighbours_A": {"Ir": [2.72, 2.72, 2.72, 2.72, 2.72, 2.72, 2.72, 2.72, 2.72, 2.72, 2.72, 2.72]}, "next_atom_beyond_those_A": 3.84, "Voronoi_volume_A3": 14.2}, "nearest_atom_to_that_site_now_A": 2.61, "Na_to_that_A": 5.4, "over_the_lowest_form_eV": {"r²SCAN": 0.0}}, {"form": "B", "Na": {"neighbours_A": {"Ir": [2.68, 2.68, 2.68, 2.68, 2.74, 2.74, 2.85, 2.85, 2.85, 2.85, 2.94]}, "next_atom_beyond_those_A": 3.61, "Voronoi_volume_A3": 16.5, "from_the_nearest_Ir_site_A": 0.24, "Bader_charge_e": 0.77}, "emptiest_Ir_site_before_it_was_emptied": {"neighbours_A": {"Ir": [2.72, 2.72, 2.72, 2.72, 2.72, 2.72, 2.72, 2.72, 2.72, 2.72, 2.72, 2.72]}, "next_atom_beyond_those_A": 3.84, "Voronoi_volume_A3": 14.2}, "nearest_atom_to_that_site_now_A": 2.48, "Na_to_that_A": 2.48, "over_the_lowest_form_eV": {"r²SCAN": 0.05}}, {"form": "C", "Na": {"neighbours_A": {"Ir": [2.74, 2.74, 2.74, 2.74, 2.75, 2.75, 2.75, 2.75, 2.75, 2.75, 2.76, 2.76]}, "next_atom_beyond_those_A": 3.81, "Voronoi_volume_A3": 14.6, "from_the_nearest_Ir_site_A": 0.01, "Bader_charge_e": 0.76}, "emptiest_Ir_site_before_it_was_emptied": {"neighbours_A": {"Ir": [2.72, 2.72, 2.72, 2.72, 2.72, 2.72, 2.72, 2.72, 2.72, 2.72, 2.72, 2.72]}, "next_atom_beyond_those_A": 3.84, "Voronoi_volume_A3": 14.2}, "nearest_atom_to_that_site_now_A": 2.65, "Na_to_that_A": 4.7, "over_the_lowest_form_eV": {"r²SCAN": 0.11}}], "lowest_form_over_the_lowest_state_of_Na_here_eV": {"r²SCAN": 1.6, "PBEsol": 1.83, "RPBE": 1.48}, "main_hops": [{"hop": 1, "between_forms": ["B", "B"], "atoms_that_move_A": [["Na", 2.24]], "Na_at_the_top": {"neighbours_A": {"Ir": [2.51, 2.51, 2.51, 2.51]}, "next_atom_beyond_those_A": 3.0, "Voronoi_volume_A3": 18.2, "Bader_charge_e": 0.77}, "top_over_its_two_ends_eV": {"r²SCAN": [0.61, 0.61]}, "top_over_the_lowest_form_eV": {"r²SCAN": 0.66}}, {"hop": 2, "between_forms": ["B", "C"], "atoms_that_move_A": [["Ir", 2.62]], "Ir_at_the_top": {"neighbours_A": {"Ir": [2.46, 2.48, 2.5, 2.52]}, "next_atom_beyond_those_A": 2.82, "Voronoi_volume_A3": 17.7, "Bader_charge_e": 0.05}, "top_over_its_two_ends_eV": {"r²SCAN": [2.48, 2.41]}, "top_over_the_lowest_form_eV": {"r²SCAN": 2.53}}], "lowest_route_in_any_direction": {"hops_in_a_repeat": 7, "repeat_A": 2.72, "highest_hop": 2, "migration_barrier_eV": {"r²SCAN": 2.53, "PBEsol": 2.63, "RPBE": 2.33}}}, {"defect": "Na as an interstitial, or on a site beside an interstitial Ir atom", "not_calculated": "The learned potential put this defect's forms, and any routes that it found, over 1 eV above another's."}], "at_the_interface": [{"defect": "Na on a site", "searched": {"PET-MAD": {"starts": 42, "forms": 22}, "r²SCAN": {"forms": 3}}, "forms": [{"form": "A", "Na": {"height_A": 0.96, "neighbours_A": {"O": [2.18, 2.22, 2.4, 2.5, 2.56, 2.72], "Si": [2.7]}, "next_atom_beyond_those_A": 2.95, "Voronoi_volume_A3": 16.1, "from_the_nearest_Ir_site_A": 1.95, "Bader_charge_e": 0.88}, "over_the_lowest_form_eV": {"r²SCAN": 0.0}}], "lowest_form_over_the_lowest_state_of_Na_here_eV": {"r²SCAN": 0.0, "PBEsol": 0.0, "RPBE": 0.16}}, {"defect": "Na in place of Ir, with one Ir vacancy", "searched": {"PET-MAD": {"starts": 292, "forms": 252, "paths": 257}, "r²SCAN": {"forms": 25, "paths": 11, "further_tops_looked_at": 6}}, "forms": [{"form": "A", "Na": {"height_A": 0.85, "neighbours_A": {"O": [2.21, 2.23, 2.36, 2.43, 2.71], "Si": [2.64]}, "next_atom_beyond_those_A": 2.84, "Voronoi_volume_A3": 16.1, "from_the_nearest_Ir_site_A": 1.86, "Bader_charge_e": 0.87}, "emptiest_Ir_site_before_it_was_emptied": {"height_A": -0.98, "neighbours_A": {"O": [2.3, 2.79], "Ir": [2.63, 2.64, 2.66, 2.68, 2.72, 2.72, 2.72, 2.74, 2.76]}, "next_atom_beyond_those_A": 3.38, "Voronoi_volume_A3": 14.3}, "nearest_atom_to_that_site_now_A": 2.49, "Na_to_that_A": 3.36, "host_atoms_well_off_their_sites": 4, "over_the_lowest_form_eV": {"r²SCAN": 0.0}}, {"form": "B", "Na": {"height_A": 0.88, "neighbours_A": {"O": [2.15, 2.18, 2.4, 2.44, 2.59, 2.76], "Si": [2.65]}, "next_atom_beyond_those_A": 3.09, "Voronoi_volume_A3": 16.6, "from_the_nearest_Ir_site_A": 1.87, "Bader_charge_e": 0.88}, "emptiest_Ir_site_before_it_was_emptied": {"height_A": -0.96, "neighbours_A": {"O": [2.18]}, "next_atom_beyond_those_A": 2.65, "Voronoi_volume_A3": 14.3}, "nearest_atom_to_that_site_now_A": 2.46, "Na_to_that_A": 3.32, "over_the_lowest_form_eV": {"r²SCAN": 0.06}}, {"form": "C", "Na": {"height_A": 1.15, "neighbours_A": {"O": [2.17, 2.19, 2.43, 2.5, 2.51, 2.54], "Si": [2.65]}, "next_atom_beyond_those_A": 3.0, "Voronoi_volume_A3": 14.9, "from_the_nearest_Ir_site_A": 2.13, "Bader_charge_e": 0.88}, "emptiest_Ir_site_before_it_was_emptied": {"height_A": -3.06, "neighbours_A": {"Ir": [2.63, 2.64, 2.66, 2.69, 2.7, 2.72, 2.72, 2.73, 2.75, 2.76, 2.76, 2.76]}, "next_atom_beyond_those_A": 3.77, "Voronoi_volume_A3": 14.0}, "nearest_atom_to_that_site_now_A": 1.8, "Na_to_that_A": 4.48, "host_atoms_well_off_their_sites": 2, "over_the_lowest_form_eV": {"r²SCAN": 2.33}}], "lowest_form_over_the_lowest_state_of_Na_here_eV": {"r²SCAN": 0.12, "PBEsol": 0.12, "RPBE": 0.0}, "main_hops": [{"hop": 1, "between_forms": ["C", "A"], "atoms_that_move_A": [["Na", 2.86], ["Ir", 2.27], ["Ir", 1.74]], "Na_at_the_top": {"height_A": 0.99, "neighbours_A": {"O": [2.19, 2.2, 2.43, 2.48, 2.55, 2.6], "Si": [2.67]}, "next_atom_beyond_those_A": 2.99, "Voronoi_volume_A3": 15.4, "Bader_charge_e": 0.88}, "top_over_its_two_ends_eV": {"r²SCAN": [0.53, 2.86]}, "top_over_the_lowest_form_eV": {"r²SCAN": 2.86}}], "lowest_route_along_[-101]": {"hops_in_a_repeat": 23, "repeat_A": {"[-101]": 6.8, "[1-21]": 7.06}, "highest_hop": 1, "migration_barrier_eV": {"r²SCAN": 2.86, "PBEsol": 3.15, "RPBE": 2.85}}, "lowest_route_along_[1-21]": {"hops_in_a_repeat": 23, "repeat_A": {"[-101]": 6.8, "[1-21]": 7.06}, "highest_hop": 1, "migration_barrier_eV": {"r²SCAN": 2.86, "PBEsol": 3.15, "RPBE": 2.85}}}, {"defect": "Na as an interstitial, or on a site beside an interstitial Ir atom", "searched": {"PET-MAD": {"starts": 315, "forms": 133, "paths": 250}, "r²SCAN": {"forms": 30, "paths": 17, "further_tops_looked_at": 15}}, "forms": [{"form": "A", "Na": {"height_A": 0.82, "neighbours_A": {"O": [2.22, 2.27, 2.47, 2.49, 2.5]}, "next_atom_beyond_those_A": 2.79, "Voronoi_volume_A3": 16.3, "from_the_nearest_Ir_site_A": 1.81, "Bader_charge_e": 0.88}, "Ir_atom_farthest_off_a_site": {"height_A": 0.99, "neighbours_A": {"O": [1.92, 2.04, 2.23], "Ir": [2.42, 2.52]}, "next_atom_beyond_those_A": 2.81, "Voronoi_volume_A3": 13.0, "from_the_nearest_Ir_site_A": 2.25}, "Na_to_that_A": 3.84, "host_atoms_well_off_their_sites": 2, "over_the_lowest_form_eV": {"r²SCAN": 0.0}}, {"form": "B", "Na": {"height_A": 0.78, "neighbours_A": {"O": [2.19, 2.22]}, "next_atom_beyond_those_A": 2.45, "Voronoi_volume_A3": 16.3, "from_the_nearest_Ir_site_A": 1.77, "Bader_charge_e": 0.88, "moment_muB": 0.0}, "Ir_atom_farthest_off_a_site": {"height_A": 1.03, "neighbours_A": {"O": [2.03, 2.03, 2.21, 2.53], "Ir": [2.43, 2.53]}, "next_atom_beyond_those_A": 2.74, "Voronoi_volume_A3": 12.3, "from_the_nearest_Ir_site_A": 2.25}, "Na_to_that_A": 3.78, "host_atoms_well_off_their_sites": 2, "over_the_lowest_form_eV": {"r²SCAN": 0.07}}, {"form": "C", "Na": {"height_A": 0.73, "neighbours_A": {"O": [2.17, 2.28, 2.34, 2.43, 2.73], "Si": [2.5], "Ir": [2.67]}, "next_atom_beyond_those_A": 2.8, "Voronoi_volume_A3": 15.0, "from_the_nearest_Ir_site_A": 1.94, "Bader_charge_e": 0.85}, "Ir_atom_farthest_off_a_site": {"height_A": 0.96, "neighbours_A": {"O": [1.92, 1.99]}, "next_atom_beyond_those_A": 2.29, "Voronoi_volume_A3": 12.7, "from_the_nearest_Ir_site_A": 2.25}, "Na_to_that_A": 4.16, "host_atoms_well_off_their_sites": 2, "over_the_lowest_form_eV": {"r²SCAN": 2.29}}], "main_hops": [{"hop": 1, "between_forms": ["one that isn't listed", "one that isn't listed"], "atoms_that_move_A": [["Ir", 2.85], ["Na", 1.24], ["O", 1.15], ["O", 0.81]], "Na_at_the_top": {"height_A": 1.35, "neighbours_A": {"O": [2.04, 2.21, 2.25, 2.32, 2.4]}, "next_atom_beyond_those_A": 2.69, "Voronoi_volume_A3": 13.0, "Bader_charge_e": 0.85}, "top_over_the_lowest_form_eV": {"r²SCAN": 4.09}}, {"hop": 2, "between_forms": ["C", "A"], "atoms_that_move_A": [["Na", 3.76], ["Ir", 2.39], ["O", 0.81]], "Na_at_the_top": {"height_A": 1.06, "neighbours_A": {"O": [1.99, 2.05]}, "next_atom_beyond_those_A": 2.69, "Voronoi_volume_A3": 17.7, "Bader_charge_e": 0.85}, "top": "A saddle that converged only to 0.17 eV/Å.", "top_over_its_two_ends_eV": {"r²SCAN": [1.86, 4.15]}, "top_over_the_lowest_form_eV": {"r²SCAN": 4.15}}], "lowest_route_along_[-101]": {"hops_in_a_repeat": 11, "repeat_A": {"[-101]": 6.8, "[1-21]": 7.06}, "highest_hop": 2, "migration_barrier_eV": {"r²SCAN": 4.15, "PBEsol": 4.28, "RPBE": 3.95}}, "lowest_route_along_[1-21]": {"hops_in_a_repeat": 11, "repeat_A": {"[-101]": 6.8, "[1-21]": 7.06}, "highest_hop": 2, "migration_barrier_eV": {"r²SCAN": 4.15, "PBEsol": 4.28, "RPBE": 3.95}}}], "result": {"in the perfect crystal": {"carried_in_r²SCAN_by": "Na in place of Ir, with one Ir vacancy", "activation_energy_eV": {"r²SCAN": 4.12, "PBEsol": 4.46, "RPBE": 3.81}}, "along [-101]": {"carried_in_r²SCAN_by": "Na in place of Ir, with one Ir vacancy", "activation_energy_eV": {"r²SCAN": 2.98, "PBEsol": 3.27, "RPBE": 2.85}}, "along [1-21]": {"carried_in_r²SCAN_by": "Na in place of Ir, with one Ir vacancy", "activation_energy_eV": {"r²SCAN": 2.98, "PBEsol": 3.27, "RPBE": 2.85}}, "segregation_energy_eV_negative_if_bound": {"r²SCAN": -3.89, "PBEsol": -3.84, "RPBE": -3.99}, "easiest_top_over_the_lowest_state_in_the_perfect_crystal_eV": {"r²SCAN": -0.91, "PBEsol": -0.56, "RPBE": -1.14}, "easiest_direction_less_the_perfect_crystal_eV": {"r²SCAN": -1.14, "PBEsol": -1.19, "RPBE": -0.96}, "agreement": "The methods agree on the sign. In r²SCAN, PBEsol and RPBE the activation energy is lower along the interface. They span 0.23 eV, or 19% of the largest.", "with_the_segregation_energy_counted": {"about": "That difference plus the segregation energy is the change in the activation energy of the flux of Na, while it's dilute and in equilibrium with the perfect crystal. A strongly bound one soon fills its sites, and then gains less.", "easiest_direction_less_the_perfect_crystal_eV": {"r²SCAN": -5.03, "PBEsol": -5.02, "RPBE": -4.95}, "agreement": "The methods agree on the sign. In r²SCAN, PBEsol and RPBE that flux has a lower activation energy along the interface. They span 0.08 eV, or 2% of the largest."}, "log10_rates": {"about": "The common logarithm of (kT/h) exp(−E/kT), per second, with that activation energy as E. The prefactor is assumed, and entropies and correlation are left out, so it may be off by a few powers of ten.", "at_100_C": {"easiest direction": {"r²SCAN": -27.4, "PBEsol": -31.3, "RPBE": -25.6, "spread": 5.7}, "perfect crystal": {"r²SCAN": -42.8, "PBEsol": -47.3, "RPBE": -38.6, "spread": 8.7}}, "at_400_C": {"easiest direction": {"r²SCAN": -9.2, "PBEsol": -11.3, "RPBE": -8.2, "spread": 3.1}, "perfect crystal": {"r²SCAN": -17.7, "PBEsol": -20.2, "RPBE": -15.4, "spread": 4.8}}}}, "structures": {"of": "Na in place of Ir, with one Ir vacancy, at the interface, relaxed in r²SCAN", "cell_A": [[9.5154, 2.3545, 0.0], [-6.7967, 7.0634, 0.0], [0.8996, 0.0481, 23.8872]], "interface_at_z_A": 11.94, "symbols": "Si Si Si Si O O O O O O O O Ir Ir Ir Ir Ir Ir Ir Ir Ir Ir Ir Ir Ir O O O O O O O O Si Si Si Si O O O O O O O O Si Si Si Si O O O O O O O O Si Si Si Si O O O O O O O O Si Si Si Si O O O O O O O O Ir Ir Ir Ir Ir Ir Ir Ir Ir Ir Ir Ir Ir Ir Ir Ir Ir Ir Ir Ir Ir Ir Ir Ir Ir Ir Ir Ir Ir Ir Ir Ir Ir Ir Ir Ir Ir Ir Ir Ir Ir Ir Ir Ir Ir Ir Ir Ir Ir Ir Ir Ir Ir Ir Ir Ir Ir Ir Ir Ir Ir Ir Ir Na", "lowest_form_A": [[6.92, 3.02, 21.11], [3.66, 5.94, 20.97], [1.98, 1.24, 21.06], [-1.11, 5.53, 21.12], [6.95, 1.86, 22.28], [3.87, 4.54, 21.79], [-5.1, 6.9, 21.82], [-1.07, 4.18, 21.99], [-1.36, 6.79, 22.16], [1.69, 2.42, 22.22], [2.85, 6.95, 21.95], [6.92, 4.42, 21.89], [-5.23, 6.78, 23.82], [-0.68, 2.0, 0.01], [-2.09, 4.31, 0.05], [-2.53, 6.75, 23.87], [1.99, 2.03, 0.01], [0.62, 4.4, 0.06], [-0.79, 6.67, 0.04], [4.71, 2.02, 0.02], [4.2, 4.46, 23.78], [2.86, 6.81, 23.87], [7.37, 2.01, 0.01], [6.94, 4.45, 23.86], [4.71, 6.74, 0.04], [-2.07, 7.62, 13.01], [2.22, 5.34, 12.83], [0.39, 0.03, 12.5], [6.76, 5.35, 13.04], [0.75, 7.52, 12.96], [3.47, 2.86, 12.98], [5.26, 7.44, 12.7], [0.25, 2.62, 13.0], [1.31, 6.26, 13.81], [4.5, 1.93, 13.83], [6.08, 6.6, 13.83], [0.18, 1.16, 13.7], [5.83, 2.83, 14.15], [2.32, 6.75, 14.97], [1.46, 0.96, 14.63], [-2.47, 5.2, 14.67], [0.14, 5.37, 14.5], [3.91, 1.62, 15.3], [4.88, 6.02, 14.79], [8.38, 3.18, 14.57], [6.96, 3.02, 15.32], [3.59, 6.16, 15.77], [2.44, 1.28, 15.85], [-1.1, 5.26, 15.52], [6.92, 1.75, 16.32], [3.28, 4.69, 16.37], [-4.28, 7.02, 16.74], [-1.06, 3.91, 16.4], [-1.12, 6.51, 16.5], [1.88, 2.5, 16.74], [3.82, 7.17, 16.98], [6.72, 4.32, 16.27], [-0.48, 7.72, 17.35], [2.51, 3.79, 17.48], [4.18, 8.57, 17.65], [7.46, 5.34, 17.29], [-1.67, 8.28, 18.3], [1.28, 4.6, 18.14], [2.84, 9.42, 17.95], [6.36, 6.21, 18.11], [0.75, 7.17, 18.25], [3.57, 3.31, 18.6], [-4.56, 5.94, 19.02], [-1.16, 2.23, 18.39], [1.26, 5.9, 19.11], [4.42, 2.18, 19.39], [-3.55, 4.76, 19.42], [9.17, 3.4, 19.09], [5.6, 2.89, 20.21], [2.8, 6.01, 19.6], [0.95, 1.6, 19.86], [-2.22, 5.45, 19.97], [0.31, 5.73, 20.4], [3.46, 1.39, 20.43], [5.2, 6.31, 20.58], [8.2, 2.71, 20.18], [-4.83, 5.97, 2.14], [0.61, 1.23, 2.19], [-0.75, 3.59, 2.2], [-2.12, 5.94, 2.21], [3.32, 1.26, 2.14], [1.99, 3.6, 2.19], [0.61, 5.97, 2.13], [-0.76, 8.31, 2.24], [4.67, 3.61, 2.12], [3.31, 5.96, 2.15], [1.97, 8.32, 2.12], [7.41, 3.6, 2.12], [6.02, 5.94, 2.17], [-3.5, 5.17, 4.38], [-4.86, 7.51, 4.37], [0.59, 2.8, 4.4], [-0.79, 5.15, 4.39], [-2.14, 7.52, 4.43], [3.3, 2.82, 4.38], [1.94, 5.17, 4.38], [0.6, 7.51, 4.38], [6.03, 2.8, 4.4], [4.65, 5.16, 4.39], [3.3, 7.51, 4.4], [8.74, 2.81, 4.37], [-2.14, 2.81, 4.37], [-2.16, 4.38, 6.61], [-3.51, 6.73, 6.62], [1.92, 2.01, 6.62], [0.56, 4.38, 6.61], [-0.79, 6.75, 6.59], [4.64, 2.04, 6.62], [3.28, 4.37, 6.62], [1.92, 6.73, 6.62], [7.36, 2.03, 6.61], [5.98, 4.39, 6.6], [4.63, 6.73, 6.63], [-6.23, 6.72, 6.6], [-0.81, 2.03, 6.63], [-0.83, 3.58, 8.85], [-2.17, 5.96, 8.82], [3.25, 1.23, 8.87], [1.9, 3.59, 8.87], [0.56, 5.97, 8.82], [-0.82, 8.28, 8.84], [4.6, 3.62, 8.86], [3.25, 5.95, 8.86], [1.92, 8.3, 8.84], [7.32, 3.63, 8.84], [5.94, 5.96, 8.88], [-4.92, 5.92, 8.84], [0.55, 1.23, 8.79], [0.48, 2.82, 11.05], [-0.86, 5.17, 10.94], [-2.15, 7.54, 11.03], [3.25, 2.79, 10.99], [1.83, 5.15, 10.94], [0.56, 7.52, 11.0], [6.01, 2.79, 10.93], [8.68, 2.81, 10.93], [-2.28, 2.82, 11.06], [-3.53, 5.21, 10.92], [1.84, 0.46, 10.95], [4.39, 4.86, 12.79]], "top_of_the_easiest_route_A": [[6.92, 3.02, 21.11], [3.66, 5.94, 20.97], [1.98, 1.24, 21.06], [-1.11, 5.53, 21.12], [6.95, 1.86, 22.28], [3.87, 4.54, 21.79], [-5.1, 6.9, 21.82], [-1.07, 4.18, 21.99], [-1.36, 6.79, 22.16], [1.69, 2.42, 22.22], [2.85, 6.95, 21.95], [6.92, 4.42, 21.89], [-5.23, 6.78, 23.82], [-0.68, 2.0, 0.01], [-2.09, 4.31, 0.05], [-2.53, 6.75, 23.87], [1.99, 2.03, 0.01], [0.62, 4.4, 0.06], [-0.79, 6.67, 0.04], [4.71, 2.02, 0.02], [4.2, 4.46, 23.78], [2.86, 6.81, 23.87], [7.37, 2.01, 0.01], [6.94, 4.45, 23.86], [4.71, 6.74, 0.04], [-2.21, 7.65, 13.01], [1.97, 5.23, 12.92], [0.39, 0.08, 12.51], [6.66, 5.25, 12.98], [0.71, 7.5, 13.08], [3.48, 2.98, 12.93], [5.36, 7.55, 12.77], [0.0, 2.67, 12.94], [1.01, 6.11, 13.88], [4.43, 1.99, 13.82], [5.89, 6.41, 13.81], [0.08, 1.24, 13.67], [5.82, 2.76, 14.15], [2.01, 6.52, 15.1], [1.39, 1.27, 14.56], [-2.78, 4.85, 14.93], [-0.26, 5.29, 14.39], [3.83, 1.65, 15.29], [4.52, 5.91, 14.57], [8.36, 3.1, 14.58], [6.92, 2.94, 15.32], [3.4, 5.96, 15.74], [2.36, 1.25, 15.82], [-1.34, 5.14, 15.58], [6.86, 1.68, 16.32], [3.18, 4.49, 16.36], [-4.5, 6.84, 16.43], [-1.04, 3.85, 16.5], [-1.29, 6.46, 16.49], [1.87, 2.3, 16.94], [3.76, 6.98, 16.92], [6.69, 4.27, 16.24], [-0.56, 7.64, 17.33], [2.47, 3.66, 17.56], [4.14, 8.41, 17.53], [7.47, 5.23, 17.3], [-1.7, 8.23, 18.31], [1.26, 4.49, 18.23], [2.82, 9.22, 18.0], [6.38, 6.04, 18.18], [0.68, 7.05, 18.19], [3.59, 3.3, 18.66], [-4.44, 5.89, 18.82], [-1.13, 2.05, 18.32], [1.24, 5.85, 19.12], [4.43, 2.15, 19.41], [-3.52, 4.71, 19.39], [9.19, 3.26, 19.09], [5.62, 2.87, 20.2], [2.78, 6.01, 19.6], [0.97, 1.52, 19.83], [-2.2, 5.43, 19.95], [0.33, 5.74, 20.43], [3.48, 1.37, 20.47], [5.18, 6.37, 20.58], [8.22, 2.66, 20.22], [-4.83, 5.98, 2.13], [0.61, 1.24, 2.19], [-0.75, 3.6, 2.2], [-2.13, 5.94, 2.21], [3.32, 1.27, 2.15], [1.99, 3.63, 2.19], [0.61, 5.98, 2.12], [-0.75, 8.31, 2.24], [4.68, 3.61, 2.12], [3.31, 5.97, 2.16], [1.98, 8.33, 2.12], [7.41, 3.61, 2.12], [6.02, 5.95, 2.17], [-3.5, 5.19, 4.39], [-4.87, 7.52, 4.38], [0.59, 2.82, 4.4], [-0.77, 5.18, 4.38], [-2.13, 7.54, 4.41], [3.3, 2.83, 4.37], [1.95, 5.2, 4.4], [0.6, 7.53, 4.39], [6.03, 2.82, 4.39], [4.65, 5.18, 4.38], [3.29, 7.52, 4.4], [8.74, 2.82, 4.36], [-2.14, 2.82, 4.36], [-2.14, 4.41, 6.58], [-3.49, 6.78, 6.61], [1.94, 2.05, 6.6], [0.58, 4.42, 6.61], [-0.77, 6.79, 6.59], [4.65, 2.07, 6.6], [3.29, 4.42, 6.62], [1.96, 6.78, 6.75], [7.37, 2.05, 6.63], [5.98, 4.41, 6.58], [4.63, 6.76, 6.61], [-6.23, 6.74, 6.59], [-0.79, 2.03, 6.62], [-0.85, 3.58, 8.83], [-2.18, 5.99, 8.81], [3.26, 1.28, 8.85], [1.86, 3.59, 8.86], [0.48, 5.95, 8.82], [-0.8, 8.33, 8.85], [4.57, 3.68, 8.82], [4.0, 5.8, 10.23], [2.38, 7.49, 9.47], [7.34, 3.59, 8.82], [6.04, 5.96, 8.75], [-4.86, 5.98, 8.76], [0.56, 1.25, 8.77], [0.39, 2.83, 11.01], [-0.97, 5.17, 10.96], [-2.22, 7.55, 11.03], [3.27, 2.9, 10.98], [1.69, 5.12, 10.99], [0.4, 7.51, 11.1], [6.0, 2.83, 10.92], [8.72, 2.66, 10.78], [-2.33, 2.83, 11.03], [-3.62, 5.19, 10.89], [1.84, 0.55, 10.93], [3.19, 7.34, 12.94]]}, "notes_on_the_results": {"doubts": ["For Na in place of Ir, with one Ir vacancy, at the interface: in this narrow cell it can travel through its periodic image, by a closed row of displaced atoms or by leaving a part of itself behind, which is no lone defect's route. Such forms, and the hops whose proposed paths do so, were set aside. ", "For Na in place of Ir, with one Ir vacancy, at the interface: in its lowest form the two sides have sheared by 0.4 Å, which one defect couldn't do to a wide interface, so its energy depends on the cell's coverage.", "For Na as an interstitial, or on a site beside an interstitial Ir atom, at the interface: in this narrow cell it can travel through its periodic image, by a closed row of displaced atoms or by leaving a part of itself behind, which is no lone defect's route. Such forms, and the hops whose proposed paths do so, were set aside. ", "For Na as an interstitial, or on a site beside an interstitial Ir atom, at the interface: the host can rebuild around it into a structure that is 0.75 eV lower in r²SCAN, at the relaxations' settings. That was set aside, so its forms here are only metastable, and a route through rebuilt ones might have a lower top.", "For Na as an interstitial, or on a site beside an interstitial Ir atom, at the interface: it probably lies lower just beyond the searched zone, so it may not stay at the interface."]}, "run_times": ["search for forms and paths on the learned potential PET-MAD, 41 runs (107 to 147 atoms): 3 to 3,518 s each on 8 vCPUs (AMD EPYC, Intel Xeon).", "search for forms and paths on the learned potential PET-MAD, 4 runs (145 to 147 atoms): 2,661 to 9,698 s each on 16 vCPUs (AMD EPYC, Intel Xeon).", "force constants on the learned potential PET-MAD, from which DFT's optimiser starts, 31 runs (145 to 147 atoms): 44 to 440 s each on 8 vCPUs (AMD EPYC, Intel Xeon).", "r²SCAN relaxations of forms, paths and saddles in the DFT code, 44 runs (145 to 147 atoms): 12 to 663 s each on one H100.", "r²SCAN single point, with a search for lower electronic states, in the DFT code, 16 runs (107 to 147 atoms): 42 to 73 s each on one H100.", "PBEsol stresses of the perfect crystal, for its lattice, in the DFT code (1 atoms): 5 s on 16 vCPUs (AMD EPYC).", "PBEsol single point, with a search for lower electronic states, in the DFT code, 10 runs (107 to 147 atoms): 23 to 35 s each on one H100.", "RPBE stresses of the perfect crystal, for its lattice, in the DFT code (1 atoms): 5 s on 16 vCPUs (AMD EPYC).", "RPBE single point, with a search for lower electronic states, in the DFT code, 10 runs (107 to 147 atoms): 25 to 38 s each on one H100.", "r²SCAN single point, with a search for lower electronic states, in the DFT code, 2 runs (108 to 146 atoms): 48 to 49 s each on one H200.", "PBEsol single point, with a search for lower electronic states, in the DFT code, 2 runs (108 to 146 atoms): 22 s each on one H200.", "RPBE single point, with a search for lower electronic states, in the DFT code, 2 runs (108 to 146 atoms): 22 to 29 s each on one H200.", "r²SCAN relaxations of forms, paths and saddles in the DFT code, 5 runs (107 to 108 atoms): 412 to 1,218 s each on 8 vCPUs (AMD EPYC 9755)."]}